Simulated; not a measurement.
{"formula": "WO3", "space_group": "P2_1/c", "property": "an insulator's gap by self-consistent GW, with excitons in the screening", "method": {"name": "QSGW with the vertex, starting from the crystal as relaxed in r²SCAN", "program": "VASP 6.6.1; our DFT code", "as_run": ["QSGW with the vertex, by VASP on top of our DFT code's G₀W₀, on the structure that r²SCAN relaxed in our DFT code, without spin–orbit coupling or phonons. Starting from HSE06, the levels and orbitals are iterated in both G and the screening, first plainly and then with the attraction between electrons and holes in the screening."], "by_quantity": ["band gap, least direct gap: QSGW with the vertex"], "in_general": "Quasiparticle self-consistent GW, with a vertex that adds the attraction between electrons and holes to its screening, and so removes most of plain QSGW's excess. A like method missed measured gaps by 0.3 eV on average over 101 crystals (Großmann and colleagues, 2025). Spin–orbit coupling and phonons, which both narrow gaps, are left out. Our DFT code calculates the first step and VASP the further cycles. Our own scripts extrapolate the first step in plane waves and k-points, add the cycles' change, corrected for their coarse mesh, and interpolate onto denser bands.", "caveats": ["The vertex's step is from 2 k-points, with 96 filled bands and 52 empty ones. The numerical error is about ±0.22 eV, its largest part from the vertex's bands and cycles."]}, "notes": ["QSGW with the vertex, by VASP on top of our DFT code's G₀W₀, on the structure that r²SCAN relaxed in our DFT code, without spin–orbit coupling or phonons. Starting from HSE06, the levels and orbitals are iterated in both G and the screening, first plainly and then with the attraction between electrons and holes in the screening.", "The attraction between electrons and holes makes the electrons screen more strongly, and that is what narrows the gap."], "structure": {"cell": {"a": 7.341, "b": 7.554, "c": 10.603, "beta": 133.12}, "sites": [["W", "4e", 0.0331, 0.0301, 0.2807], ["W", "4e", 0.4688, 0.5255, 0.7168], ["O", "4e", 0.0229, 0.2406, 0.7352], ["O", "4e", 0.2134, 0.0107, 0.9951], ["O", "4e", 0.2237, 0.0356, 0.5055], ["O", "4e", 0.2787, 0.5339, 0.2787], ["O", "4e", 0.2801, 0.5336, 0.7807], ["O", "4e", 0.5025, 0.7405, 0.2205]], "relaxed_in": "r²SCAN", "starting_structure": "a measured one from the Crystallography Open Database"}, "values": {"band_gap_by_QSGW_with_the_vertex_in_eV": 3.82, "least_direct_gap_by_QSGW_with_the_vertex_in_eV": 3.82}, "notes_on_the_results": {"notes": ["Band gap by QSGW with the vertex: 3.82 eV, direct, at Γ. Other k-points, in another valley or along a flat band, lie so near an edge in energy that whether the gap is direct is too close to tell. Taken at face value, the valence band is about as high at the zone-boundary point k = (0, 0, 0.5) as at Γ, and the conduction band is 0.02 eV higher at the zone-boundary point k = (0, 0, 0.5) than at Γ. Here k is in the reciprocal axes of the conventional cell.", "Between the two edge states HSE06 gives a gap of 2.93 eV, one step of GW from it gives 3.43, QSGW gives 4.12 and QSGW with the vertex gives 3.82.", "Spin–orbit coupling narrows r²SCAN's gap by 0.08 eV, which isn't included."], "on_the_method": {"uncertainty_of_the_calculation": {"band gap": "0.22 eV"}}}, "run_times": {"this_calculation": ["Our DFT code, G₀W₀@HSE06 quasiparticle energies with their ground state (32 atoms, 2×2×2 k-mesh, 1,102 bands, 100 eV screening cutoff): 21 min on 16 vCPUs (AMD EPYC).", "Our DFT code, G₀W₀@HSE06 quasiparticle energies with their ground state (32 atoms, 16 k-points, 1,102 bands, 100 eV screening cutoff): 28 min on 60 vCPUs (AMD EPYC).", "Our DFT code, G₀W₀@r²SCAN quasiparticle energies with their ground state, 2 runs (32 atoms, 2 k-points): 3.5 min (1,102 bands, 100 eV screening cutoff) and 19 min (1,232 bands, 105 eV screening cutoff) on 4 vCPUs (AMD EPYC).", "Our DFT code, G₀W₀@r²SCAN quasiparticle energies with their ground state (32 atoms, 2 k-points, 2,249 bands, 165 eV screening cutoff): 6.5 min on 16 vCPUs (AMD EPYC).", "Our DFT code, G₀W₀@r²SCAN quasiparticle energies with their ground state (32 atoms, 2 k-points, 4,269 bands, 260 eV screening cutoff): 26 min on 60 vCPUs (AMD EPYC).", "Our DFT code, r²SCAN+SOC single point with band energies (32 atoms, 3×3×3 k-mesh, with a search for the band edges over many further k-points): 17 min on 16 vCPUs (AMD EPYC)."]}}